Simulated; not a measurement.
{"formula": "MnIr3", "space_group": "Pm-3m", "property": "relaxed structure and formation energy", "method": {"name": "r²SCAN", "program": "our DFT code", "known_error": "On magnetic metals in our tests, it missed measured formation enthalpies by 0.08 eV per atom and volumes by 2% on average. Its competing phases and elements may have used one too. Put on one zero, their energies agreed within 0.13 meV per atom in nine of ten, but about one magnetic run in fifty ended in another state."}, "notes": ["A learned potential took the relaxation's first steps, and DFT finished it. No distortion of lower symmetry was looked for, except any that an order of spins or orbitals brings, so the crystal may be unstable against one.", "The values with spin–orbit coupling rest on a further run, with no atom moved and the spins started along c. All the others leave it out. In our tests on six compounds, our DFT code and VASP differed by 0.01 eV per atom on average in the coupling's effect on the formation energy.", "The hull is built from a list of measured and predicted phases of these elements, in the same method. Most of those were relaxed by a learned potential and then loosely by DFT, which in a few left the potential's cell as it was.", "In our tests the cohesive energies of 22 transition metals missed by 0.4 eV per atom on average, and a compound carries its elements' errors in proportion.", "The states at the Fermi level are averaged over about 0.1 eV.", "The formation energy is relative to antiferromagnetic δ-Mn (lower in r²SCAN than its usual form) and fcc Ir.", "r²SCAN can give a metal moments that are too large, or that the real one lacks, and can choose the wrong order."], "caution": "Some of these results are doubtful; see the notes after them.", "values": {"formation_energy_eV_per_atom": -0.224, "energy_above_hull_meV_per_atom": 29, "cohesive_energy_eV_per_atom": 6.37, "band_gap_eV": 0.0, "states_at_fermi_level_per_eV_per_atom": 0.95, "unenhanced_sommerfeld_coefficient_mJ_per_K2_per_mol_of_atoms": 2.24, "density_g_per_cm3": 18.83, "volume_Å3_per_atom": 13.93, "magnetic_order": "antiferromagnetic", "kind_of_order_is_decided_in_this_method": true, "net_moment_μB_per_formula_unit": 0.0, "formation_energy_with_spin_orbit_eV_per_atom": -0.235, "band_gap_with_spin_orbit_eV": 0.0, "states_at_fermi_level_with_spin_orbit_per_eV_per_atom": 0.86, "dimensions_of_bonding": 3, "is_polar": false, "nearest_neighbours_Å": {"Mn–Ir": 2.7}, "neighbours": {"Mn": "12 Ir at 2.70 Å [cuboctahedron]", "Ir": "4 Mn at 2.70 Å and 8 Ir at 2.70 Å [cuboctahedron]"}, "shortest_distances_of_other_pairs_Å": {"Mn–Mn": 3.82}, "lowest_mixture_of_other_formulas": [{"formula": "MnIr7", "space_group": "Fm-3m", "share_of_atoms": 0.667, "formation_energy_eV_per_atom": -0.144, "structure_is_from": "Alexandria"}, {"formula": "MnIr", "space_group": "P4/mmm", "share_of_atoms": 0.333, "formation_energy_eV_per_atom": -0.471, "structure_is_by_analogy": true}], "energy_above_that_mixture_meV_per_atom": 29}, "structure": {"cell": {"a": 3.819}, "sites": [["Mn", "1a", 0, 0, 0], ["Ir", "3c", 0, 0.5, 0.5]], "relaxed_in": "r²SCAN", "before_relaxation": {"source": "a calculated one from the Open Quantum Materials Database", "space_group": "Pm-3m", "cell": {"a": 3.818}, "sites": [["Mn", "1a", 0, 0, 0], ["Ir", "3c", 0, 0.5, 0.5]]}}, "notes_on_the_results": {"notes": ["Another structure of this formula, one built by analogy with a form of FeIr₃, in space group I4/mmm, lies 13 meV per atom below the crystal. That structure has a formation energy of −0.237 eV per atom and 13.9 Å³ per atom, and is listed with 4 atoms in its primitive cell. On its own mesh of k-points, that structure's gap is zero in r²SCAN.", "The relaxed crystal is itself among the listed phases, one built by analogy with a form of CrIr₃.", "In its magnetic order, a distortion strains the crystal by up to 0.6%, which is averaged out in the structure that is given."]}, "run_times": {"relaxation_and_ground_state": ["The learned potential PET-OMat, first guess at the structure, which DFT may not use (4 atoms): 9 s on 4 vCPUs (AMD EPYC).", "Our DFT code, r²SCAN single point (4 atoms, 256 k-points, spin-polarised): 5 s on 4 vCPUs (AMD EPYC).", "Our DFT code, r²SCAN relaxation (4 atoms, 686 k-points, spin-polarised, 5 steps): 8 s on 4 vCPUs (AMD EPYC).", "Our DFT code, r²SCAN relaxation, 3 runs (spin-polarised): from 8 s (4 atoms, 4,000 k-points, 4 steps) to 14 s (8 atoms, 810 k-points, 5 steps) on 16 vCPUs (AMD EPYC), summing to 32 s.", "Our DFT code, r²SCAN single point, 6 runs (spin-polarised): from 7 s (4 atoms, 864 k-points, light settings) to 20 s (8 atoms, 810 k-points) on 4 vCPUs (AMD EPYC), summing to 69 s.", "Our DFT code, r²SCAN single point with band energies (8 atoms, 810 k-points, bands at 175 k-points, spin-polarised): 12 s on 16 vCPUs (AMD EPYC).", "Our DFT code, r²SCAN single point with density of states (8 atoms, 216 k-points, 1,728-point k-mesh for the density of states, spin-polarised): 10 s on 16 vCPUs (AMD EPYC).", "Our DFT code, r²SCAN+SOC single point with density of states (8 atoms, 216 k-points, 1,728-point k-mesh for the density of states): 73 s on 16 vCPUs (AMD EPYC).", "Together these used 40 vCPU-minutes."]}}